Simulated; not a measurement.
{"formula": "CeRh2P2", "space_group": "P4/nmm", "property": "plasma frequency and Fermi velocity", "method": {"name": "r²SCAN", "program": "The DFT code and BoltzTraP2 26.3.1", "known_error": "In our tests on 28 metals, its plasma frequencies missed the measured ones by 13% in the median and were mostly too high, most of all in the magnets Fe and FeSn, at 1.7 and 2.6 times the measured."}, "notes": ["BoltzTraP2 interpolated the bands from 9440 irreducible k-points. The sums over the Fermi surface are at 300 K, without spin–orbit coupling. The plasma frequency is Drude's, unscreened. All electrons are taken to have one mean free path λ, which isn't calculated. Correlations that make electrons heavier are left out.", "These are the figures of the magnetic order that is given, and can change much with that order.", "Where Ce's 4f states lie at the Fermi level, their correlation can make the real velocity and plasma frequency far lower.", "The remaining notes are on the crystal's structure and ground state.", "r²SCAN leaves the 4f electron of trivalent Ce at the Fermi level, which can make an insulator a metal. A partly filled 4f shell has several states in r²SCAN, and a calculation can end in one that is up to 0.1 eV per atom above the lowest.", "r²SCAN can give a metal moments that are too large, or that the real one lacks, and can choose the wrong order."], "caution": "The crystal's structure or ground state is in some doubt; see the notes after the results.", "structure": {"origin_choice": 2, "cell": {"a": 4.172, "c": 9.455}, "sites": [["Ce", "2c", 0.25, 0.25, 0.2578], ["Rh", "2a", 0.75, 0.25, 0], ["Rh", "2c", 0.25, 0.25, 0.611], ["P", "2b", 0.75, 0.25, 0.5], ["P", "2c", 0.25, 0.25, 0.8621]], "relaxed_in": "r²SCAN", "starting_structure": "a calculated one from the Materials Project"}, "values": {"plasma_frequency_eV": 2.13, "rms_fermi_velocity_1e5_m_per_s": 2.22, "resistivity_times_mean_free_path_1e-16_ohm_m2": 27.6, "lowest_plasma_frequency_eV": 2.06, "highest_plasma_frequency_eV": 2.26, "resistivity_times_mean_free_path_along_best_axis_1e-16_ohm_m2": 24.4, "resistivity_times_mean_free_path_along_worst_axis_1e-16_ohm_m2": 29.6}, "ground_state": {"method": "r²SCAN", "program": "dft", "energy_above_hull_meV_per_atom": 0, "magnetic_order": "antiferromagnetic"}, "notes_on_the_results": {"notes": ["The plasma frequency is 2.06 eV in the ab plane and 2.26 along c, with a root mean square of 2.13. On their own k-mesh, these sums have 0.58 states per eV and atom at the Fermi level.", "The resistivity times λ is 29.6 × 10⁻¹⁶ Ω m² in the ab plane and 24.4 along c, with a harmonic mean of 27.6.", "The remaining notes are on the crystal's structure and ground state.", "Learned potentials relaxed some other structures of this formula and put them higher, and DFT didn't calculate them, so one may still be lower.", "In its magnetic order, a distortion strains the crystal by up to 0.3%, which is averaged out in the structure that is given."]}, "run_times": {"this_property": ["r²SCAN single point with band energies, 41 runs (20 atoms, 288 k-points, spin-polarised): from 4.1 min (bands at 67 k-points) to 7.8 min (bands at 449 k-points) on 16 vCPUs (AMD EPYC), summing to 4.0 h.", "BoltzTraP2, band interpolation and Boltzmann transport, 4 runs (20 atoms, 20 bands): from 4 s (67 irreducible k-points) to 12 s (1,248 irreducible k-points) on 4 vCPUs (AMD EPYC), summing to 25 s.", "BoltzTraP2, band interpolation and Boltzmann transport, 2 runs (20 atoms, 20 bands): 52 s (3,540 irreducible k-points) and 5.1 min (9,440 irreducible k-points) on 32 vCPUs (AMD EPYC).", "Together these used 67 vCPU-hours."]}}